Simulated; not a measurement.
{"formula": "CaLa2Zn2", "space_group": "Cmcm", "property": "orbital make-up of the electronic states", "method": {"name": "r²SCAN, with Löwdin's projections of the states", "program": "our DFT code", "known_error": "In our tests on 61 crystals, our DFT code and VASP agreed within 0.05 eV on a centre and 1 point on a share nine times in ten, but another choice of orbitals often changes a share by 10 to 60% of itself, and typically moves a centre by 0.1 eV, or by 0.3 for an early metal's d and 0.7 for a metal's p."}, "notes": ["Our DFT code projects the states on free atoms' orbitals, made orthogonal by Löwdin's method, and our own script averages over energy, so counts and shares are approximate.", "A shell's centre is the mean energy of the middle 80% of its filled states, over all its element's atoms, and its marks are the means around their 10% and 90% points. Its count includes its share of the bonds, so a formally empty shell has one too.", "In our tests against measurement (in arXiv:1505.05245 and arXiv:2007.11150), r²SCAN put the d states of Zn and Cd 1.6 to 3.2 eV too high.", "Energies are from the Fermi level, and states are counted down to −12 eV, or −17 for La 5d and Zn 3d. A shell may have gaps between its marks, so its centre is a mean and needn't be a level. Weight in a distant band can pull a mark far out, and the centre too.", "Densities of states are of both spins, and are converged to about 5%, except beside narrow peaks and in dips. Those at the Fermi level are averaged over about 0.1 eV, so beside a steep edge they take in its tail.", "The rest of the states lies in shells that aren't named, such as most elements' outer s, or in no orbital, as between the atoms. Most metals' empty p shells aren't projected on, so their neighbours' counts and shares take in part of that weight.", "The empty d shell of Ca is projected on for the shares, and not for the counts.", "The d shells of Ca and La are wide enough to take in part of the neighbours' states, so their weight in the filled states and at the Fermi level can be too high.", "The f shell of La is empty in the free atom, so its count is mixed in from other states, and its weight in the filled states and at the Fermi level depends much on the projection."], "values": {"filled_shells": {"La 5d": {"electrons_per_atom": 2.8, "centre_eV": -1.24, "lower_mark_eV": -4.0, "upper_mark_eV": -0.2}, "La 4f": {"electrons_per_atom": 0.1, "centre_eV": -0.74, "lower_mark_eV": -3.1, "upper_mark_eV": -0.1}, "Zn 3d": {"electrons_per_atom": 10.0, "centre_eV": -7.17, "lower_mark_eV": -7.2, "upper_mark_eV": -7.1}}, "states_at_the_fermi_level_per_eV_per_atom": 1.05, "mean_states_per_eV_per_atom_in_ranges_from_the_fermi_level": {"−1.5 to 0 eV": 0.87, "−0.3 to 0 eV": 0.85, "0 to 0.3 eV": 0.97, "0 to 1.5 eV": 0.96}, "shares_at_the_fermi_level_percent": {"La 5d": 58, "Ca 3d": 12, "La 4f": 6, "Zn 3d": 1, "the rest": 24}, "states_at_the_fermi_level_per_eV_per_atom_of_its_element": {"Ca 3d": 0.61, "La 5d": 1.51, "La 4f": 0.16, "Zn 3d": 0.014}}, "structure": {"cell": {"a": 3.688, "b": 28.475, "c": 5.353}, "sites": [["Ca", "4c", 0, 0.14, 0.25], ["La", "4c", 0, 0.7714, 0.25], ["La", "4c", 0, 0.954, 0.25], ["Zn", "4c", 0, 0.3614, 0.25], ["Zn", "4c", 0, 0.5487, 0.25]], "relaxed_in": "r²SCAN", "starting_structure": "a calculated one from the Alexandria database"}, "ground_state": {"method": "r²SCAN", "program": "our DFT code", "energy_above_hull_meV_per_atom": 50, "magnetic_order": "none"}, "notes_on_the_results": {"notes": ["Within 1.5 eV of the Fermi level the density of states, per eV and atom and averaged over about 0.1 eV, is highest (1.80) at the upper end of that range. Within 1.5 eV of the Fermi level it is lowest (0.62) at +0.40 eV."]}, "run_times": {"this_property": ["Our DFT code, r²SCAN single point with density of states, 2 runs (10 atoms, 700 k-points, 3,888-point k-mesh for the density of states): 93 s to 2.1 min each on 16 vCPUs (Intel Xeon).", "Of these, the runs added for the analysis of the shells (methods run: r²SCAN) used 25 vCPU-minutes.", "Of these, the runs added for the analysis of the Fermi level (methods run: r²SCAN) used 34 vCPU-minutes.", "A calculation may also rest on runs that weren't added for it."]}}